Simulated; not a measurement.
{"molecule": "ZrO(OH)2", "what": "How dihydroxooxozirconium ionises, takes up an electron and breaks into ions, in the gas", "formula": "H2O3Zr", "ligands": {"OH": "hydroxo"}, "about": "Each species is calculated as one molecule in vacuum, in its lowest form found. Molecules are chosen to fill series, and some have never been made.", "series": ["The ions of MO(OH)2, in the gas", "The ions of Zr(O)X2, in the gas", "The ions of ZrO(OH)ₙ, in the gas", "Ions by the loss of O from MO(OH)2, in the gas", "Ions by the loss of O from Zr(O)X2, in the gas", "Ions by the loss of O from ZrO(OH)ₙ, in the gas", "Ions by the loss of OH from MO(OH)2, in the gas", "Ions by the loss of X from Zr(O)X2, in the gas"], "method": {"program": "PySCF 2.15.1, with density fitting. Our own code converges most of its orbitals, by direct minimisation, moves the atoms, and does some of its sums in a faster order.", "structures": "Relaxed in ωB97X-D3(BJ) and def2-TZVP (def2-SVP on C and H past 12 atoms), with core potentials beyond Kr, and with diffuse s and p functions for an anion. Differences of its forces gave the harmonic vibrations. Hirshfeld's charges and spins rest on spherical, spin-restricted Hartree–Fock atoms in their ground configurations, with fractional fillings.", "search": "A neutral's shapes, conformers and spins were searched with the learned potential OrbMol-v2, and then with DFT. Each ion was relaxed in its likely spins, first in def2-SVP, from the neutral's structure, from forms that the potential proposed and, with up to 8 atoms, from stretched and bent ones. It's the lowest form that any start reached, even if its bonds changed. Other isomers weren't searched for, and may lie lower.", "energies": "Differences of single points on those structures, with all electrons and scalar relativity (X2C), in x2c-TZVPPall with diffuse s, p and d functions (on H, x2c-TZVPall with a diffuse s). Each electronic state is the lowest found in ωB97X-D3(BJ), and the other methods start from it. Open shells are unrestricted, and so is a singlet where that was found to lower it. The main method is ωB97M-V, whose VV10 term is added after convergence, and B2GP-PLYP is a double hybrid. Each species has the spin that is lowest in ωB97M-V, unless all three other functionals put another lower. PBE0, and r²SCAN more so, tend to spread a hole or an extra electron too widely, which makes such ions too stable. An anion counts only if it holds its electron, in ωB97M-V and at its own structure, since the energy of one that doesn't depends on the basis.", "CCSD(T)": "On BHandHLYP's determinant of the same state, in x2c-QZVPPall with diffuse s to f functions (on H, x2c-TZVPPall with diffuse s and p). The empty orbitals are cut to the natural ones with fillings over about 10⁻⁴, and MP2 adds the rest. The valence is correlated, with the outer core of groups 1 to 12 and the filled d shell of groups 13 and 14. It isn't extrapolated to a complete basis.", "shared_terms": "Every method's value includes the same spin–orbit shift, from two-component X2C with Boettger's screening, in a split-valence basis, with 30% exact and 70% non-collinear Slater exchange, whose spin part is scaled where a transition metal's spin would otherwise change. In tests that scaling itself lowered a state by up to 0.14 eV (2% of an ionisation energy), and which states had it isn't recorded. The shift can also miss much of a degenerate level's lowering, which matters most in small radicals of heavy metals. Adiabatic values and thresholds are for 0 K, with the same unscaled zero-point energies. Vertical ones have none. An affinity is positive where the anion lies below the neutral.", "neutrals_whose_search_was_refined_in_PBE0-D3(BJ)_in_dft": ["Zr(OH)2", "OH"]}, "checks_against_measurements": ["On 24 measured vertical ionisation energies of transition metals' compounds (d⁰ and d¹⁰ halides and oxides, metallocenes and two carbonyls), ωB97M-V is off by a mean of 0.22 eV (2.3%), which passes the limit of 5% that was set beforehand, as do its trends. It had no case like this one, so this counts as unchecked.", "On 23 measured adiabatic ionisation energies of transition metals' compounds (small oxides, carbonyls, Cp compounds and three monofluorides), ωB97M-V is off by a mean of 0.22 eV (2.9%), which passes the limit of 5% that was set beforehand, as do its trends. It had no case like this one, so this counts as unchecked.", "On 36 measured adiabatic electron affinities of transition metals' compounds (mostly oxides and carbonyls, with only two halides), ωB97M-V is off by a mean of 0.20 eV (9.8%), which passes the limit of 12% that was set beforehand, as do its trends. It had no case like this one, so this counts as unchecked.", "On 14 measured vertical detachment energies (two thirds of them of metal halides' closed-shell anions), ωB97M-V is off by a mean of 0.13 eV (2.7%), but that is too few to judge. It gave no value for 1 more. Its mean signed error is -2.0%, and its largest is 0.22 eV. Its differences between related molecules are 17% off, and 5 of the 5 that are clearly not zero have the right sign. The other methods' mean errors are PBE0-D3(BJ) 11.1% on 14, r²SCAN-D4 15.0% on 14, B2GP-PLYP-D3(BJ) 5.4% on 14, CCSD(T) 1.2% on 14.", "On 16 measured thresholds of dissociative ionisation (of halomethanes, three hydrides and three carbonyls), ωB97M-V is off by a mean of 0.25 eV (2.1%), which passes the limit of 3% that was set beforehand, as do its trends. It had no case like this one, so this counts as unchecked.", "Vertical affinities and the other thresholds have no check of their own."], "check_of_the_search": "120 of these molecules, of up to 25 atoms, were drawn at random and calculated again from other starts, with twice the search. Of 63 main-group ones, 59 kept their ionisation energies and adiabatic affinity within 0.05 eV (about 0.5% of an ionisation energy), and in 1 a value changed by over 0.2 eV or only one search found the ion. Of 57 with a transition metal, 54 kept their ionisation energies and adiabatic affinity within 0.05 eV (about 0.5% of an ionisation energy), and in none a value changed by over 0.2 eV or only one search found the ion.", "check_in_a_second_code": "Psi4 1.11 repeated ωB97M-V's single points for 56 small molecules drawn at random, from its own first guess and with no search for the electronic state. Of 99 adiabatic ionisation energies and affinities, 88 agree within 0.02 eV (about 0.2% of an ionisation energy, or 1% of an affinity), and 9 differ by over 0.1 eV. In 8 of those Psi4's total energies are the higher, as they would be if it stopped in a higher state. The median difference is 0.3 meV. ", "doubts": ["Some of these results are doubtful; see the notes after them."], "ionisation": {"vertical_ionisation_energy": {"eV": {"ωB97M-V": 10.51, "PBE0-D3(BJ)": 10.34, "r²SCAN-D4": 10.12, "B2GP-PLYP-D3(BJ)": 10.72, "CCSD(T)": 10.67}, "agreement": "They agree on its sign, and span 0.60 eV (6% of ωB97M-V's).", "of_which_eV": {"spin–orbit": 0.0}}, "adiabatic_ionisation_energy": {"eV": {"ωB97M-V": 9.34, "PBE0-D3(BJ)": 9.24, "r²SCAN-D4": 9.22, "B2GP-PLYP-D3(BJ)": 9.54, "CCSD(T)": 9.56}, "agreement": "They agree on its sign, and span 0.34 eV (4% of ωB97M-V's).", "of_which_eV": {"zero-point": -0.01, "spin–orbit": 0.0}}, "the_ion's_relaxation_from_the_neutral's_structure_in_ωB97M-V_eV": -1.16, "the_orbital_that_is_emptied_in_ωB97M-V": {"percent_on": {"O 2p": 83, "Zr 4d": 8}, "rms_radius_Å": 1.4, "without_that_electron_it_is_a": "doublet"}}, "attachment": {"vertical_electron_affinity": {"eV": {"ωB97M-V": 0.83, "PBE0-D3(BJ)": 0.95, "r²SCAN-D4": 0.95, "B2GP-PLYP-D3(BJ)": 0.89, "CCSD(T)": 0.95}, "agreement": "They agree on its sign, and span 0.12 eV (14% of ωB97M-V's).", "of_which_eV": {"spin–orbit": 0.0}}, "adiabatic_electron_affinity": {"eV": {"ωB97M-V": 1.0, "PBE0-D3(BJ)": 1.12, "r²SCAN-D4": 1.17, "B2GP-PLYP-D3(BJ)": 1.09, "CCSD(T)": 1.16}, "agreement": "They agree on its sign, and span 0.17 eV (17% of ωB97M-V's).", "of_which_eV": {"zero-point": 0.02, "spin–orbit": 0.0}}, "anion's_vertical_detachment_energy": {"eV": {"ωB97M-V": 1.14, "PBE0-D3(BJ)": 1.23, "r²SCAN-D4": 1.2, "B2GP-PLYP-D3(BJ)": 1.16, "CCSD(T)": 1.25}, "agreement": "They agree on its sign, and span 0.11 eV (10% of ωB97M-V's).", "of_which_eV": {"spin–orbit": 0.0}}, "the_ion's_relaxation_from_the_neutral's_structure_in_ωB97M-V_eV": -0.15, "the_extra_electron's_orbital_in_the_relaxed_anion_in_ωB97M-V": {"percent_on": {"Zr 5s": 46, "Zr 4d": 31, "beyond the free atoms' filled and partly filled shells": 20}, "rms_radius_Å": 2.2, "without_that_electron_it_is_a": "singlet"}}, "breaking": {"a_threshold_is": "The least energy that an electron has to bring, for two parts at rest in their lowest forms. An ion can appear later than that, since no barrier or rate of breaking is calculated, and attachment happens only at the molecule's resonances, which aren't calculated either. A negative threshold means that the step gives out energy. To break a bond into neutrals or an ion pair, an electron usually has to excite the molecule first, which can take several eV more than the energy given. Only the breaks that are listed were calculated, and another, such as one within a ligand or the loss of H2 or HX, may need less.", "breaks": [{"parts": [{"species": "Zr(OH)2", "name": "dihydroxozirconium", "spins": {"Zr(OH)2": "triplet", "Zr(OH)2⁺": "doublet", "Zr(OH)2⁻": "doublet"}, "in_ωB97M-V_eV": {"adiabatic ionisation energy": 6.05, "adiabatic electron affinity": 0.65}}, {"species": "O", "name": "oxygen atom", "spins": {"O": "triplet", "O⁺": "quartet", "O⁻": "doublet"}, "in_ωB97M-V_eV": {"adiabatic ionisation energy": 13.79, "adiabatic electron affinity": 1.47}}], "thresholds": [{"bond dissociation energy at 0 K": "ZrO(OH)2 → Zr(OH)2 + O", "eV": {"ωB97M-V": 7.51, "PBE0-D3(BJ)": 7.31, "r²SCAN-D4": 7.5, "B2GP-PLYP-D3(BJ)": 7.59, "CCSD(T)": 7.6}, "agreement": "They agree on its sign, and span 0.29 eV (4% of ωB97M-V's).", "of_which_eV": {"zero-point": -0.09, "spin–orbit": -0.01}}, {"dissociative ionisation": "e⁻ + ZrO(OH)2 → Zr(OH)2⁺ + O + 2 e⁻", "eV": {"ωB97M-V": 13.56, "PBE0-D3(BJ)": 13.43, "r²SCAN-D4": 13.6, "B2GP-PLYP-D3(BJ)": 13.71, "CCSD(T)": 13.75}, "agreement": "They agree on its sign, and span 0.32 eV (2% of ωB97M-V's).", "of_which_eV": {"zero-point": -0.06, "spin–orbit": 0.0}, "dissociation_energy_of_ZrO(OH)2⁺_into_these_in_ωB97M-V_eV": 4.22}, {"dissociative ionisation": "e⁻ + ZrO(OH)2 → Zr(OH)2 + O⁺ + 2 e⁻", "eV": {"ωB97M-V": 21.3, "PBE0-D3(BJ)": 21.14, "r²SCAN-D4": 21.19, "B2GP-PLYP-D3(BJ)": 21.24, "CCSD(T)": 21.1}, "agreement": "They agree on its sign, and span 0.20 eV (1% of ωB97M-V's).", "of_which_eV": {"zero-point": -0.09, "spin–orbit": -0.01}, "dissociation_energy_of_ZrO(OH)2⁺_into_these_in_ωB97M-V_eV": 11.96}, {"dissociative attachment": "e⁻ + ZrO(OH)2 → Zr(OH)2⁻ + O", "eV": {"ωB97M-V": 6.86, "PBE0-D3(BJ)": 6.86, "r²SCAN-D4": 7.09, "B2GP-PLYP-D3(BJ)": 7.01, "CCSD(T)": 6.87}, "agreement": "They agree on its sign, and span 0.23 eV (3% of ωB97M-V's).", "of_which_eV": {"zero-point": -0.12, "spin–orbit": -0.01}, "dissociation_energy_of_ZrO(OH)2⁻_into_these_in_ωB97M-V_eV": 7.86}, {"dissociative attachment": "e⁻ + ZrO(OH)2 → Zr(OH)2 + O⁻", "eV": {"ωB97M-V": 6.04, "PBE0-D3(BJ)": 5.94, "r²SCAN-D4": 6.01, "B2GP-PLYP-D3(BJ)": 6.22, "CCSD(T)": 6.21}, "agreement": "They agree on its sign, and span 0.28 eV (5% of ωB97M-V's).", "of_which_eV": {"zero-point": -0.09, "spin–orbit": -0.01}, "dissociation_energy_of_ZrO(OH)2⁻_into_these_in_ωB97M-V_eV": 7.05}, {"ion pair": "e⁻ + ZrO(OH)2 → Zr(OH)2⁺ + O⁻ + e⁻", "eV": {"ωB97M-V": 12.09, "PBE0-D3(BJ)": 12.06, "r²SCAN-D4": 12.11, "B2GP-PLYP-D3(BJ)": 12.33, "CCSD(T)": 12.36}, "agreement": "They agree on its sign, and span 0.30 eV (2% of ωB97M-V's).", "of_which_eV": {"zero-point": -0.06, "spin–orbit": 0.0}}]}, {"parts": [{"species": "ZrO(OH)", "name": "hydroxooxozirconium", "spins": {"ZrO(OH)": "doublet", "ZrO(OH)⁺": "singlet", "ZrO(OH)⁻": "singlet"}, "in_ωB97M-V_eV": {"adiabatic ionisation energy": 6.61, "adiabatic electron affinity": 1.22}}, {"species": "OH", "name": "hydroxyl radical", "spins": {"OH": "doublet", "OH⁺": "triplet", "OH⁻": "singlet"}, "in_ωB97M-V_eV": {"adiabatic ionisation energy": 12.98, "adiabatic electron affinity": 1.7}}], "thresholds": [{"bond dissociation energy at 0 K": "ZrO(OH)2 → ZrO(OH) + OH", "eV": {"ωB97M-V": 5.31, "PBE0-D3(BJ)": 5.08, "r²SCAN-D4": 5.09, "B2GP-PLYP-D3(BJ)": 5.22, "CCSD(T)": 5.27}, "agreement": "They agree on its sign, and span 0.23 eV (4% of ωB97M-V's).", "of_which_eV": {"zero-point": -0.12, "spin–orbit": 0.0}}, {"dissociative ionisation": "e⁻ + ZrO(OH)2 → ZrO(OH)⁺ + OH + 2 e⁻", "eV": {"ωB97M-V": 11.93, "PBE0-D3(BJ)": 11.79, "r²SCAN-D4": 11.79, "B2GP-PLYP-D3(BJ)": 11.89, "CCSD(T)": 11.96}, "agreement": "They agree on its sign, and span 0.17 eV (1% of ωB97M-V's).", "of_which_eV": {"zero-point": -0.1, "spin–orbit": 0.0}, "dissociation_energy_of_ZrO(OH)2⁺_into_these_in_ωB97M-V_eV": 2.59}, {"dissociative ionisation": "e⁻ + ZrO(OH)2 → ZrO(OH) + OH⁺ + 2 e⁻", "eV": {"ωB97M-V": 18.29, "PBE0-D3(BJ)": 18.04, "r²SCAN-D4": 18.08, "B2GP-PLYP-D3(BJ)": 18.15, "CCSD(T)": 18.19}, "agreement": "They agree on its sign, and span 0.25 eV (1% of ωB97M-V's).", "of_which_eV": {"zero-point": -0.16, "spin–orbit": 0.0}, "dissociation_energy_of_ZrO(OH)2⁺_into_these_in_ωB97M-V_eV": 8.95}, {"dissociative attachment": "e⁻ + ZrO(OH)2 → ZrO(OH)⁻ + OH", "eV": {"ωB97M-V": 4.09, "PBE0-D3(BJ)": 4.0, "r²SCAN-D4": 4.13, "B2GP-PLYP-D3(BJ)": 4.03, "CCSD(T)": 3.82}, "agreement": "They agree on its sign, and span 0.31 eV (8% of ωB97M-V's).", "of_which_eV": {"zero-point": -0.14, "spin–orbit": 0.0}, "dissociation_energy_of_ZrO(OH)2⁻_into_these_in_ωB97M-V_eV": 5.1}, {"dissociative attachment": "e⁻ + ZrO(OH)2 → ZrO(OH) + OH⁻", "eV": {"ωB97M-V": 3.61, "PBE0-D3(BJ)": 3.5, "r²SCAN-D4": 3.48, "B2GP-PLYP-D3(BJ)": 3.48, "CCSD(T)": 3.49}, "agreement": "They agree on its sign, and span 0.13 eV (4% of ωB97M-V's).", "of_which_eV": {"zero-point": -0.11, "spin–orbit": 0.0}, "dissociation_energy_of_ZrO(OH)2⁻_into_these_in_ωB97M-V_eV": 4.61}, {"ion pair": "e⁻ + ZrO(OH)2 → ZrO(OH)⁺ + OH⁻ + e⁻", "eV": {"ωB97M-V": 10.22, "PBE0-D3(BJ)": 10.21, "r²SCAN-D4": 10.18, "B2GP-PLYP-D3(BJ)": 10.16, "CCSD(T)": 10.18}, "agreement": "They agree on its sign, and span 0.06 eV (1% of ωB97M-V's).", "of_which_eV": {"zero-point": -0.1, "spin–orbit": 0.0}}]}], "notes": ["In ωB97M-V the lowest dissociative ionisation here is e⁻ + ZrO(OH)2 → ZrO(OH)⁺ + OH + 2 e⁻, at 11.93 eV. It's the lowest in the other methods too.", "In ωB97M-V the lowest dissociative attachment here is e⁻ + ZrO(OH)2 → ZrO(OH) + OH⁻, at 3.61 eV. It's the lowest in the other methods too."]}, "structures": [{"species": "ZrO(OH)2", "spin": "singlet", "starts_relaxed": {"by the learned potential": 32, "by DFT": 5}, "in_ωB97X-D3(BJ)": {"parts": [{"part": "Zr", "count": 1, "Hirshfeld_charge_e": 1.0}, {"part": "O", "count": 1, "distances_Å": {"Zr–O": 1.748}, "Hirshfeld_charge_e": -0.51}, {"part": "OH", "count": 2, "distances_Å": {"Zr–O": 1.977}, "Hirshfeld_charge_e": -0.24}], "angles_degrees": {"O–Zr–O": [116, 120]}, "zero_point_energy_eV": 0.772, "harmonic_wavenumbers_cm⁻¹": "75 169 202 374 398 489 512 655 679 969 3968 3970", "atoms_Å": "Zr 0.000 0.000 0.000; O 0.030 -1.460 0.959; O 1.251 0.045 -1.530; H 1.936 -0.472 -1.950; O -0.439 1.664 0.973; H -0.638 1.991 1.849"}}, {"species": "ZrO(OH)2⁺", "spin": "doublet", "⟨S²⟩_in_ωB97M-V": 0.76, "starts_relaxed": {"by the learned potential": 26, "by DFT": 7}, "in_ωB97X-D3(BJ)": {"parts": [{"part": "Zr", "count": 1, "Hirshfeld_charge_e": 1.31, "Hirshfeld_spin": 0.03}, {"part": "O", "count": 1, "distances_Å": {"Zr–O": 1.945}, "Hirshfeld_charge_e": -0.16, "Hirshfeld_spin": 0.93}, {"part": "OH", "count": 2, "distances_Å": {"Zr–O": 1.865}, "Hirshfeld_charge_e": -0.08, "Hirshfeld_spin": 0.02}], "angles_degrees": {"O–Zr–O": [108, 119]}, "zero_point_energy_eV": 0.765, "harmonic_wavenumbers_cm⁻¹": "117 163 166 349 439 489 523 704 806 812 3881 3890", "atoms_Å": "Zr 0.000 0.000 0.000; O 0.336 -1.177 1.512; O 1.400 -0.193 -1.216; H 2.172 -0.097 -1.783; O -0.390 1.701 0.658; H -0.406 2.625 0.923"}}, {"species": "ZrO(OH)2⁻", "spin": "doublet", "⟨S²⟩_in_ωB97M-V": 0.75, "starts_relaxed": {"by the learned potential": 26, "by DFT": 7}, "in_ωB97X-D3(BJ)": {"parts": [{"part": "Zr", "count": 1, "Hirshfeld_charge_e": 0.24, "Hirshfeld_spin": 0.97}, {"part": "O", "count": 1, "distances_Å": {"Zr–O": 1.782}, "Hirshfeld_charge_e": -0.6, "Hirshfeld_spin": 0.0}, {"part": "OH", "count": 2, "distances_Å": {"Zr–O": 2.029}, "Hirshfeld_charge_e": -0.32, "Hirshfeld_spin": 0.01}], "angles_degrees": {"O–Zr–O": [111, 113]}, "zero_point_energy_eV": 0.748, "harmonic_wavenumbers_cm⁻¹": "139 162 187 339 355 462 470 569 589 891 3949 3950", "atoms_Å": "Zr 0.000 0.000 0.000; O -0.733 -1.544 0.503; O 0.482 -0.027 -1.971; H 0.399 -0.788 -2.545; O -1.168 1.576 0.522; H -1.979 1.517 1.027"}}], "notes_on_the_results": {"doubts": ["The methods disagree on the spin of Zr(OH)2: the singlet is lower in ωB97M-V, by up to 0.05 eV. The relaxed Zr(OH)2 is taken as the triplet in every method."]}, "run_times": ["search over shapes, conformers and spins, with the learned potential OrbMol-v2, 2 runs (4 to 6 atoms): 20 to 27 s each on 4 vCPUs (AMD EPYC).", "ωB97X-D3(BJ) relaxations of a neutral species, with its vibrations, and its single points in four functionals and with spin–orbit coupling, and its ions at that structure, its Hartree–Fock orbitals and its dipole in small fields, in PySCF, 5 runs (1 to 6 atoms): 21 to 533 s each on 4 vCPUs (AMD EPYC, Intel Xeon).", "CCSD(T) in a quadruple-zeta basis, in PySCF, 12 runs (4 to 6 atoms): 33 to 859 s each on 8 vCPUs (AMD EPYC).", "search over the ions' shapes, conformers and spins, with the learned potential OrbMol-v2, 3 runs (4 to 6 atoms): 23 to 32 s each on 4 vCPUs (AMD EPYC, Intel Xeon).", "ωB97X-D3(BJ) relaxations of a cation, with its vibrations, and its single points in four functionals and with spin–orbit coupling, in PySCF, 5 runs (1 to 6 atoms): 7 to 364 s each on 4 vCPUs (AMD EPYC).", "ωB97X-D3(BJ) relaxations of an anion, with its vibrations, and its single points in four functionals and with spin–orbit coupling, in PySCF, 5 runs (1 to 6 atoms): 10 to 582 s each on 4 vCPUs (AMD EPYC).", "CCSD(T) in a quadruple-zeta basis, in PySCF, 6 runs (1 to 2 atoms): 5 to 10 s each on 4 vCPUs (AMD EPYC)."]}